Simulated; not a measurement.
{"material": "amorphous Ta₈₀Bi₂₀ oxide", "nominal_atomic_percent": {"Bi": 6.06, "O": 69.7, "Ta": 24.24}, "how_its_cells_were_made": "The learned potential PET-MAD-S 1.6 cooled 6 melts of about 99 atoms (starting temperature 4000 to 4400 K) at 87 to 96 K/ps, with its pressure corrected to DFT's, to 45% of their starting temperature, and then to 300 K in a few ps. VASP, in r²SCAN+rVV10 without spin, then relaxed each glass's atoms and volume at 0 K. Springs kept the hot anions from pairing. So fast a quench leaves more disorder than a real glass has, and the composition may really crystallise or unmix.", "cell": "Number 1 of 6. One cell's values scatter about the glass's.", "atoms_in_the_cell": {"Bi": 6, "O": 69, "Ta": 24}, "structure": {"method": "A learned potential's quench, last relaxed in r²SCAN+rVV10 by our DFT code.", "cubic_cell_side_angstrom": 11.396, "positions_angstrom": {"Bi": [[2.11, 3.69, 1.46], [6.34, 1.0, 8.98], [7.86, 7.38, 4.8], [10.1, 5.74, 7.15], [4.44, 7.42, 6.75], [10.49, 0.19, 7.23]], "O": [[3.41, 1.61, 6.63], [0.25, 3.67, 11.15], [4.39, 1.93, 9.35], [2.67, 10.43, 6.91], [4.41, 6.8, 4.68], [11.32, 5.61, 2.83], [2.65, 6.97, 2.57], [4.74, 10.93, 8.22], [8.39, 4.48, 7.27], [2.38, 3.85, 6.5], [3.99, 0.05, 4.37], [11.07, 3.96, 8.07], [3.17, 9.74, 2.31], [11.03, 9.91, 5.96], [8.92, 8.17, 9.58], [9.54, 10.91, 3.8], [2.44, 1.02, 1.23], [2.68, 8.02, 11.37], [0.7, 6.24, 9.54], [4.9, 6.59, 1.22], [2.44, 5.4, 0.08], [1.82, 2.49, 9.02], [9.68, 10.55, 10.81], [8.67, 1.33, 1.16], [3.52, 4.38, 3.03], [2.86, 8.38, 8.86], [4.52, 6.44, 9.74], [1.18, 10.98, 9.12], [8.59, 3.61, 3.62], [6.1, 8.37, 7.97], [8.34, 10.35, 7.11], [9.73, 8.15, 3.88], [7.46, 9.44, 4.81], [0.27, 3.45, 4.89], [6.97, 3.39, 9.37], [9.62, 5.61, 9.99], [3.68, 3.03, 0.21], [7.31, 10.21, 9.64], [10.86, 2.92, 2.29], [7.36, 10.43, 1.21], [1.1, 10.93, 3.57], [9.13, 1.04, 5.88], [0.39, 8.46, 2.85], [6.22, 0.38, 6.12], [6.05, 1.02, 11.13], [7.07, 5.88, 9.41], [6.57, 2.8, 1.88], [9.81, 5.51, 5.1], [6.2, 6.15, 6.64], [2.69, 4.82, 8.86], [5.13, 3.77, 7.5], [0.03, 8.79, 9.88], [8.73, 6.1, 2.48], [0.68, 1.13, 6.23], [6.19, 5.38, 3.17], [6.91, 5.06, 0.37], [3.42, 11.05, 10.5], [9.34, 2.74, 10.22], [9.39, 8.07, 0.66], [0.91, 9.93, 0.79], [8.96, 4.03, 0.87], [4.84, 9.27, 5.81], [8.62, 7.58, 6.84], [4.8, 0.62, 1.8], [7.06, 0.62, 3.55], [11.38, 1.04, 11.37], [2.36, 1.95, 3.75], [0.17, 7.04, 0.71], [6.71, 8.11, 11.23]], "Ta": [[4.06, 1.21, 0.02], [4.29, 6.01, 3.04], [10.15, 2.35, 0.6], [8.12, 9.5, 11.2], [10.43, 4.2, 3.77], [1.8, 2.37, 5.49], [6.68, 4.82, 7.86], [10.96, 9.87, 4.12], [6.82, 0.87, 1.73], [10.56, 7.3, 10.48], [4.4, 11.01, 6.16], [2.62, 6.59, 10.11], [5.87, 6.52, 11.05], [2.94, 10.24, 8.77], [8.3, 4.31, 10.43], [2.01, 8.46, 1.67], [2.79, 0.19, 2.9], [7.49, 4.38, 2.29], [7.83, 8.86, 8.1], [10.29, 7.14, 2.28], [7.81, 11.25, 5.16], [3.42, 3.04, 8.01], [0.88, 4.09, 9.43], [0.16, 10.67, 10.72]]}}, "density": {"method": "The volume that VASP's r²SCAN+rVV10 gave after the learned potential's quench.", "known_error": "It was 4% from the measured density (root mean square) in 45 oxide glasses and dense films.", "g_per_cm3": 7.52}, "thermal_conductivity": {"method": "Calculated by the harmonic theory of Allen and Feldman, in r²SCAN+rVV10 without spin, by our plane-wave PAW DFT code. That relaxed the cell's atoms again at its volume, to 0.003 eV/Å, and found its force constants by perturbation theory, at 500 eV and Γ. They were interpolated to 4×4×4 wavevectors, with the long-ranged forces of the Born charges. A mode's diffusivity sums its couplings to the others by the heat flux, and we gave that sum's delta function a Gaussian's standard deviation of 1 meV, which is four spacings of the lower half of the modes. The modes have Bose–Einstein statistics, and the structure is frozen at every temperature. Anharmonicity, the long free paths of sound waves, any electrons' heat and a film's interfaces are left out.", "known_error": "It usually reads low, and it failed its check on films. For about 55 bulk oxide glasses at room temperature, it gave a median 0.8 of the measured value, and 0.65 to 1.1 for eight in ten. About a quarter of those were measured as diffusivities, which we multiplied by our own heat capacities. For 19 oxide and nitride films the median was 0.8 too, but that range was 0.5 to 1.6, and it predicted the changes between one laboratory's films no better than assuming none. In–Zn and In–Ga–Zn oxides read 0.45 to 0.75, and no oxide of Hf or Zr could be checked. Other temperatures are nearly unchecked, and the cold values can be much lower still, as Si₃N₄'s was at 100 K.", "at_300_k_w_per_m_k": 0.577, "along_x_y_and_z_at_300_k_w_per_m_k": [0.61, 0.561, 0.561], "by_temperature_w_per_m_k": {"100 K": 0.311, "150 K": 0.411, "200 K": 0.484, "250 K": 0.537, "300 K": 0.577, "400 K": 0.63, "500 K": 0.661, "600 K": 0.68}}, "dielectric_response": {"method": "Perturbation theory in r²SCAN+rVV10 by our DFT code, on a shifted 2×2×2 mesh, with the ions' part from the harmonic modes at Γ. One soft mode can dominate that part in a cell.", "known_error": "These weren't themselves checked against measurements. In 356 oxide cells both constants were a median 2% above those of a method in VASP, whose static constant erred by about 25% against measured oxides. That one was 1.6 to 1.8 times too high for five of nine films with much La or Zr, and only 0.4 to 0.6 of the four highest measured constants, those of Nb₂O₅, SrTa₂O₆, LaLuO₃ and a bismuth borate.", "electronic_dielectric_constant": 4.24, "static_dielectric_constant": 19.6, "mean_born_charges_e": {"Bi": 4.3, "O": -2.48, "Ta": 6.04}}, "run_times": ["r²SCAN+rVV10 relaxation, perturbation theory with a field and Allen–Feldman sums in our DFT code (99 atoms): 603 s on 16 vCPUs (AMD EPYC)."]}